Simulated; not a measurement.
{"formula": "Rb2CmTe3O12", "space_group": "C2/m", "property": "relaxed structure and formation energy", "method": {"name": "r²SCAN", "program": "dft", "known_error": "On compounds of Pa to Cm in our tests, with or without rVV10, it missed over 50 measured formation enthalpies by 0.07 to 0.08 eV per atom and 147 volumes by 2.2% on average."}, "notes": ["DFT took every step of the relaxation. No distortion of lower symmetry was looked for, except any that an order of spins or orbitals brings, so the crystal may be unstable against one.", "The values with spin–orbit coupling rest on a further run, with no atom moved and the spins started along c. All the others leave it out. With Pa to Cm we haven't tested the coupling's effect on the formation energy against measurement, and it can differ much between functionals and between programs.", "The hull is built from a list of measured and predicted phases of these elements, in the same method. Most of those were relaxed by a learned potential and then loosely by DFT, which in a few left the potential's cell as it was.", "In our tests the cohesive energies of Th to Cm missed by up to 1 eV per atom.", "The density takes Cm's mass number as 247.", "A label such as Te1 counts that element's sites, in the structure's order.", "Nearly all the compounds of Cm from which the hull is built are copies of like elements' compounds, so a missing competing phase is likelier than usual.", "A partly filled 5f shell has several states in r²SCAN, and a calculation can end in one that is up to 0.1 eV per atom above the lowest, with another gap and another ranking of the magnetic orders. An order of the 5f electrons can distort a crystal far more here than it really does: in our tests it strained a cubic one by 3.5%.", "The moments on curium are the spins alone, without the orbital moment, which opposes the spin and is usually as large or larger. The real moments on curium, and their order, may be quite different, or they may vanish.", "Curium has no stable isotope, so this crystal is radioactive.", "r²SCAN can choose the wrong magnetic order, or give one to a crystal that really has none."], "caution": "Some of these results are doubtful; see the notes after them.", "values": {"formation_energy_eV_per_atom": -1.594, "energy_above_hull_meV_per_atom": 0, "cohesive_energy_eV_per_atom": 4.16, "band_gap_eV": 0.38, "gap_is_direct": true, "least_direct_gap_eV": 0.38, "density_g_per_cm3": 5.72, "volume_Å3_per_atom": 16.02, "magnetic_order": "antiferromagnetic", "kind_of_order_is_decided_in_this_method": true, "net_moment_μB_per_formula_unit": 0.0, "formation_energy_with_spin_orbit_eV_per_atom": -1.592, "band_gap_with_spin_orbit_eV": 0.31, "dimensions_of_bonding": 3, "is_polar": false, "nearest_neighbours_Å": {"Te–O": 1.87, "Cm–O": 2.15, "Rb–O": 3.09}, "neighbours": {"Rb": "13 O at 3.09 to 3.67 Å [2 more O at 3.91 Å]", "Cm": "6 O (2 at 2.15 and 4 at 2.24 Å) [CmO₆ octahedron, angles 86 to 94°]", "Te1 and Te2": "6 O at 1.87 to 1.95 Å [TeO₆ octahedron, angles 84 to 96°]", "O1": "1 Te at 1.90 Å, 1 Cm at 2.15 Å and 3 Rb (1 at 3.43 and 2 at 3.67 Å)", "O2": "2 Te at 1.94 Å (140° apart) and 2 Rb at 3.09 and 3.55 Å", "O3": "2 Te at 1.93 and 1.95 Å (138° apart) and 1 Rb at 3.22 Å", "O4": "1 Te at 1.87 Å, 1 Cm at 2.24 Å and 2 Rb at 3.24 and 3.41 Å"}, "lowest_mixture_of_other_formulas": [{"formula": "Rb2Te2O7", "space_group": "Pbam", "share_of_atoms": 0.458, "formation_energy_eV_per_atom": -1.35, "structure_is_by_analogy": true}, {"formula": "Cm2TeO6", "space_group": "P2_12_12_1", "share_of_atoms": 0.25, "formation_energy_eV_per_atom": -2.602, "structure_is_by_analogy": true}, {"formula": "RbTe2O6", "space_group": "C2/m", "share_of_atoms": 0.25, "formation_energy_eV_per_atom": -1.272, "structure_is_by_analogy": true}, {"formula": "O2", "space_group": "C2/m", "share_of_atoms": 0.042, "formation_energy_eV_per_atom": -0.028, "structure_is_from": "the Materials Project"}], "energy_above_that_mixture_meV_per_atom": -6}, "structure": {"cell": {"a": 12.527, "b": 7.304, "c": 7.57, "beta": 123.61}, "sites": [["Rb", "4i", 0.3954, 0, 0.1498], ["Cm", "2a", 0, 0, 0], ["Te", "2c", 0, 0, 0.5], ["Te", "4f", 0.25, 0.25, 0.5], ["O", "4i", 0.0687, 0, 0.7949], ["O", "4i", 0.3107, 0, 0.5271], ["O", "8j", 0.1205, 0.1939, 0.5599], ["O", "8j", 0.1323, 0.2237, 0.2075]], "relaxed_in": "r²SCAN", "before_relaxation": {"source": "a guess, made by putting other elements into another crystal's structure, with its cell estimated from like compounds, by learned potentials and a fit to DFT's volumes", "space_group": "R-3m", "cell": {"a": 7.241, "c": 19.062}, "sites": [["Rb", "6c", 0, 0, 0.3891], ["Cm", "3a", 0, 0, 0], ["Te", "9d", 0.5, 0, 0.5], ["O", "18h", 0.1319, 0.8681, 0.1826], ["O", "18h", 0.1406, 0.8594, 0.9299]]}}, "notes_on_the_results": {"notes": ["The crystal's relaxation began in space group R-3m with 18 atoms in the primitive cell, and didn't keep that symmetry.", "Through its 6 O, Cm shares corners with 6 Te. Through its 6 O, each Te shares corners with 2 Cm and 4 Te (Te–O–Te 138 to 140°). That count leaves out Rb.", "The formation energy is relative to bcc Rb, antiferromagnetic distorted double hcp Cm, trigonal Te and O₂ molecules.", "No other structure of this formula was found to lie lower.", "The starting structure's symmetry leaves electrons in a partly filled degenerate level, so strains that split it were tried too, and led to this state.", "Spin–orbit coupling, which the search of orders leaves out, splits an f shell's levels by itself, so the real crystal may gain nothing by distorting.", "Its gap is called direct or indirect in the zone of the magnetic cell, which is twice as large as the crystal's primitive cell and folds its bands. r²SCAN puts the filled 5f levels of curium too high and the empty ones too low, so the real gap may be much wider than r²SCAN's, as it was by 1.5 to 2 eV in our tests of three dioxides.", "Spin–orbit coupling changes the gap by at most a third, and on average narrows the direct gaps by under a third of the least one, so the bands are taken not to be inverted by it. Its band edges weren't searched for again with spin–orbit coupling, so its gap with that may be too wide."]}, "run_times": {"relaxation_and_ground_state": ["r²SCAN single point, 3 runs (18 atoms, spin-polarised): from 36 s (4×4×4 k-mesh, light settings) to 57 s (50 k-points) on 4 vCPUs (Intel Xeon), summing to 2.3 min.", "r²SCAN single point, 17 runs (spin-polarised): from 12 s (18 atoms, 128 k-points, light settings) to 96 s (36 atoms, 100 k-points) on 16 vCPUs (Intel Xeon), summing to 11 min.", "r²SCAN relaxation, 4 runs (spin-polarised): from 93 s (18 atoms, 5×5×5 k-mesh, 6 steps) to 8.2 min (36 atoms, 72 k-points, 8 steps) on 16 vCPUs (Intel Xeon), summing to 16 min.", "r²SCAN single point with band energies, 3 runs (36 atoms, spin-polarised): from 45 s (24 k-points, bands at 13 k-points) to 3.2 min (72 k-points, bands at 98 k-points) on 16 vCPUs (Intel Xeon), summing to 5.5 min.", "r²SCAN+SOC single point with band energies (36 atoms, 24 k-points, bands at 13 k-points): 13 min on 16 vCPUs (Intel Xeon).", "Together these used 12 vCPU-hours."]}}